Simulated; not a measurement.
{"formula": "RhSBr", "space_group": "C2/m", "property": "spin–orbit splittings at the band edges", "method": {"name": "r²SCAN with spin–orbit coupling", "program": "dft", "known_error": "In our tests on 11 semiconductors with no atom heavier than tellurium, r²SCAN's split-off energies were typically 5% under the measured ones (in Carrier and Wei, arXiv:cond-mat/0403409), while its gaps are usually too narrow, and its spin splittings have had only one test against measurement (Sakano et al., arXiv:1205.3005)."}, "notes": ["The bands, and so the gap, were made self-consistent with spin–orbit coupling, with no atom moved.", "The crystal has an inversion, which with time reversal keeps every level twofold, so no band's spins are split.", "Coordinates of k are in the reciprocal axes of the conventional cell."], "caution": "The crystal's structure or ground state is in some doubt; see the notes after the results.", "values": {"r²SCAN_gap_without_the_coupling_eV": 0.91, "r²SCAN_gap_with_the_coupling_eV": 0.9, "valence_top_at": "near k = (1.02, 0, −0.37)", "conduction_bottom_at": "zone-boundary point k = (1, 0, −0.5)", "valence_spin_splitting_meV": 0, "valence_spin_splitting_coefficient_α_eV_Å": 0, "conduction_spin_splitting_meV": 0, "conduction_spin_splitting_coefficient_α_eV_Å": 0}, "structure": {"cell": {"a": 13.204, "b": 3.447, "c": 6.362, "beta": 118.54}, "sites": [["Rh", "4i", 0.2474, 0, 0.2297], ["S", "4i", 0.3515, 0, 0.0256], ["Br", "4i", 0.1209, 0, 0.4428]], "relaxed_in": "r²SCAN+rVV10", "starting_structure": "a calculated one from the Alexandria database"}, "ground_state": {"method": "r²SCAN+rVV10", "program": "dft", "energy_above_hull_meV_per_atom": 27, "magnetic_order": "none"}, "notes_on_the_results": {"notes": ["Without the coupling, neither edge is a threefold level that lies clear of the other bands, so no split-off energy is given.", "The remaining notes are on the crystal's structure and ground state.", "In our tests on compounds of Rh, Ir, Pd, Pt or Au with oxygen or a halogen, so narrow a gap in r²SCAN+rVV10 was typically 45 to 65% narrower than HSE06's, which may itself be too wide."]}, "run_times": {"this_property": ["r²SCAN single point, 2 runs (6 atoms): 5 s (64 k-points) and 16 s (288 k-points) on 4 vCPUs (Intel Xeon).", "r²SCAN single point with band energies (6 atoms, 200 k-points, bands at 284 k-points): 6 s on 16 vCPUs (Intel Xeon).", "r²SCAN single point with band energies (6 atoms, 200 k-points, bands at 25 k-points): 16 s on 4 vCPUs (Intel Xeon).", "r²SCAN+SOC single point with band energies (6 atoms, 135 k-points, with a search for the band edges over many further k-points): 12 s on 16 vCPUs (Intel Xeon).", "Together these used 7.3 vCPU-minutes."]}}